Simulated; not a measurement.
{"formula": "TbRhIn5", "space_group": "P4/mmm", "property": "Bader charges", "method": {"name": "r²SCAN, with Bader's analysis of the density", "program": "our DFT code", "known_error": "In our tests on ten compounds of lanthanides with 4f in the core, our DFT code's charge on the lanthanide was 0.03 to 0.08 e higher than VASP's, and no other element's differed by more."}, "notes": ["Sites are numbered by element in the order of the structure's list, and are given only where an element's atoms differ by 0.05 e or more.", "A Bader charge is not an oxidation state: in a salt it's usually smaller, and in an alloy it also counts how the atoms share the space.", "Our own script averages the atoms' charges, and gives any maximum of the density on a bond between two like atoms of a non-metal or metalloid to those atoms.", "Electrons between the atoms, as in an electride, count as an atom's unless the density has a maximum there.", "The remaining notes are on the crystal's structure and ground state.", "Tb is calculated as trivalent, with its 4f electrons held in the core, so their moment and levels are left out. Its PAW file is pslibrary's, regenerated with an added f projector that was set by agreement with VASP."], "structure": {"cell": {"a": 4.627, "c": 7.445}, "sites": [["Tb", "1a", 0, 0, 0], ["Rh", "1b", 0, 0, 0.5], ["In", "1c", 0.5, 0.5, 0], ["In", "4i", 0, 0.5, 0.3016]], "relaxed_in": "r²SCAN", "starting_structure": "a measured one from the Crystallography Open Database"}, "values": {"mean_charges_e": {"Tb": 1.35, "Rh": -0.99, "In": -0.07}, "charges_of_unlike_sites_e": {"In1": -0.49, "In2": 0.03}, "mean_basin_volumes_Å3": {"Tb": 18.5, "Rh": 21.3, "In": 23.9}}, "ground_state": {"method": "r²SCAN", "program": "our DFT code", "energy_above_hull_meV_per_atom": 0, "magnetic_order_without_4f_moments": "none"}, "run_times": {"this_property": ["Our DFT code, r²SCAN single point with Bader charges (7 atoms, 576 k-points): 24 s on 4 vCPUs (AMD EPYC)."]}}